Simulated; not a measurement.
{"formula": "CoF2", "space_group": "P4_2/mnm", "property": "the elastic constants, and the bulk, shear and Young's moduli", "method": {"name": "small strains, starting from the crystal as relaxed in vdW-DF3-opt2", "program": "VASP 6.6.1", "run_in": "vdW-DF3-opt2", "as_run": ["VASP strained the relaxed crystal, in vdW-DF3-opt2."], "in_general": "The cell is strained slightly along each independent direction, its atoms are relaxed, and the elastic constants are read from the stresses, in the ground state's own method and magnetic order. The moduli are Hill's means for a dense polycrystal at 0 K. They say how a perfect crystal gives at first, and nothing of when it yields or breaks. Our DFT code, VASP or ABINIT gives the forces and stresses, and our own scripts fit the constants to them. Outside our DFT code they also relax the atoms, and they correct VASP's stress for its cutoff."}, "notes": ["VASP strained the relaxed crystal, in vdW-DF3-opt2."], "caution": "Some of these results are doubtful; see the notes after them.", "structure": {"cell": {"a": 4.644, "c": 3.221}, "sites": [["Co", "2a", 0, 0, 0], ["F", "4f", 0.3037, 0.3037, 0]], "relaxed_in": "vdW-DF3-opt2", "starting_structure": "a measured one from the Crystallography Open Database"}, "values": {"bulk_modulus_in_GPa": 112, "shear_modulus_in_GPa": 34, "Young's_modulus_in_GPa": 93}, "notes_on_the_results": {"notes": ["Elastic constants in GPa (atoms relaxed under strains of about 1%, x along a and y in the plane of a and b, averaged over magnetic domains): C₁₁ = 125, C₁₂ = 103, C₁₃ = 91.7, C₃₃ = 198, C₄₄ = 34.7, C₆₆ = 83.7.", "A polycrystal, by Hill's mean: bulk modulus 112 GPa, shear modulus 34.3 GPa, Young's modulus 93.3 GPa, Poisson's ratio 0.36. The crystal is so anisotropic that the mean is only a rough guide, since Reuss's and Voigt's bounds put the shear modulus between 27.2 and 41.4 GPa."]}, "run_times": {"this_calculation": ["The learned potential PET-OMat, finite-difference Hessian to precondition DFT's relaxation, 9 runs (12 atoms): 7 to 9 s each on 4 vCPUs (AMD EPYC), summing to 72 s.", "VASP, vdW-DF3-opt2 relaxation in a fixed cell for the elastic constants, 9 runs (12 atoms, 1,300 k-points, spin-polarised): from 52 min (2 steps) to 4.6 h (3 steps) on 16 vCPUs, summing to 22 h.", "Together these used 358 vCPU-hours."]}}